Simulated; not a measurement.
{"formula": "Sc3Au4Zn", "space_group": "P4/mmm", "property": "plasma frequency and Fermi velocity", "method": {"name": "r²SCAN", "program": "The DFT code and BoltzTraP2 26.3.1", "known_error": "In our tests on 28 metals, its plasma frequencies missed the measured ones by 13% in the median and were mostly too high, most of all in the magnets Fe and FeSn, at 1.7 and 2.6 times the measured."}, "notes": ["BoltzTraP2 interpolated the bands from 156 irreducible k-points. The sums over the Fermi surface are at 300 K, without spin–orbit coupling. The plasma frequency is Drude's, unscreened. All electrons are taken to have one mean free path λ, which isn't calculated. Correlations that make electrons heavier are left out."], "structure": {"cell": {"a": 3.334, "c": 13.266}, "sites": [["Sc", "1a", 0, 0, 0], ["Sc", "2g", 0, 0, 0.2624], ["Au", "2h", 0.5, 0.5, 0.129], ["Au", "2h", 0.5, 0.5, 0.3858], ["Zn", "1b", 0, 0, 0.5]], "relaxed_in": "r²SCAN", "starting_structure": "a calculated one from the Alexandria database"}, "values": {"plasma_frequency_eV": 4.77, "rms_fermi_velocity_1e5_m_per_s": 5.94, "resistivity_times_mean_free_path_1e-16_ohm_m2": 13.4, "lowest_plasma_frequency_eV": 4.07, "highest_plasma_frequency_eV": 5.09, "resistivity_times_mean_free_path_along_best_axis_1e-16_ohm_m2": 12.0, "resistivity_times_mean_free_path_along_worst_axis_1e-16_ohm_m2": 17.6}, "ground_state": {"method": "r²SCAN", "program": "dft", "energy_above_hull_meV_per_atom": 67, "magnetic_order": "none"}, "notes_on_the_results": {"notes": ["The plasma frequency is 5.09 eV in the ab plane and 4.07 along c, with a root mean square of 4.77. On their own k-mesh, these sums have 0.46 states per eV and atom at the Fermi level.", "The resistivity times λ is 12.0 × 10⁻¹⁶ Ω m² in the ab plane and 17.6 along c, with a harmonic mean of 13.4."]}, "run_times": {"this_property": ["r²SCAN single point with band energies, 2 runs (8 atoms, 288 k-points): 15 s (bands at 63 k-points) and 25 s (bands at 156 k-points) on 4 vCPUs.", "r²SCAN single point with band energies (8 atoms, 288 k-points, bands at 320 k-points): 17 s on 16 vCPUs (AMD EPYC).", "BoltzTraP2, band interpolation and Boltzmann transport, 2 runs (8 atoms, 6 bands): 7 s (156 irreducible k-points) and 8 s (63 irreducible k-points) on 4 vCPUs (AMD EPYC).", "Together these used 8.2 vCPU-minutes."]}}